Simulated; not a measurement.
{"formula": "Ba3Au4Sn2", "space_group": "C2/m", "property": "plasma frequency and Fermi velocity", "method": {"name": "r²SCAN", "program": "The DFT code and BoltzTraP2 26.3.1", "known_error": "In our tests on 28 metals, its plasma frequencies missed the measured ones by 13% in the median and were mostly too high, most of all in the magnets Fe and FeSn, at 1.7 and 2.6 times the measured."}, "notes": ["BoltzTraP2 interpolated the bands from 4531 irreducible k-points. The sums over the Fermi surface are at 300 K, without spin–orbit coupling. The plasma frequency is Drude's, unscreened. All electrons are taken to have one mean free path λ, which isn't calculated. Correlations that make electrons heavier are left out.", "These are the figures of the magnetic order that is given, and can change much with that order."], "caution": "The crystal's structure or ground state is in some doubt; see the notes after the results.", "values": {"plasma_frequency_eV": 2.64, "rms_fermi_velocity_1e5_m_per_s": 3.51, "resistivity_times_mean_free_path_1e-16_ohm_m2": 31.2, "lowest_plasma_frequency_eV": 1.28, "highest_plasma_frequency_eV": 3.5, "resistivity_times_mean_free_path_along_best_axis_1e-16_ohm_m2": 18.2, "resistivity_times_mean_free_path_along_worst_axis_1e-16_ohm_m2": 75.5, "spin_polarisation_of_current_percent": 4}, "structure": {"cell": {"a": 12.547, "b": 4.769, "c": 9.484, "beta": 101.62}, "sites": [["Ba", "2a", 0, 0, 0], ["Ba", "4i", 0.3323, 0, 0.3265], ["Au", "4i", 0.0545, 0, 0.3878], ["Au", "4i", 0.28, 0, 0.9399], ["Sn", "4i", 0.3914, 0, 0.7165]], "relaxed_in": "r²SCAN", "starting_structure": "a calculated one from the Alexandria database"}, "ground_state": {"method": "r²SCAN", "program": "dft", "energy_above_hull_meV_per_atom": 59, "magnetic_order": "ferromagnetic", "kind_of_order_is_decided_in_this_method": false}, "notes_on_the_results": {"notes": ["The plasma frequency is 3.50 eV along b, 2.63 at 20° from [10−1] and 1.28 at 4° from [101], with a root mean square of 2.64.", "The resistivity times λ is 18.2 × 10⁻¹⁶ Ω m² along b, 35.6 at 16° from c and 75.5 at 16° from the normal to the bc plane, with a harmonic mean of 31.2.", "The mean plasma frequency is 1.90 eV for the majority spin and 1.83 eV for the minority spin, which add in squares. In these sums the two spins have 0.19 and 0.48 states per eV and atom, with root-mean-square velocities of 4.80 and 2.87 × 10⁵ m/s. With one relaxation time, the current's spin polarisation is 4%, in favour of the majority spin.", "The remaining notes are on the crystal's structure and ground state.", "DFT often gives a metal weak moments that the real one lacks, so this one's may not be real."]}, "run_times": {"this_property": ["r²SCAN single point with band energies, 17 runs (9 atoms, 384 k-points, spin-polarised): from 30 s (bands at 86 k-points) to 82 s (bands at 647 k-points) on 16 vCPUs (AMD EPYC), summing to 16 min.", "BoltzTraP2, band interpolation and Boltzmann transport, 4 runs (9 atoms, 12 bands): from 5 s (86 irreducible k-points) to 16 s (1,602 irreducible k-points) on 4 vCPUs (AMD EPYC), summing to 37 s.", "BoltzTraP2, band interpolation and Boltzmann transport (9 atoms, 12 bands, 4,531 irreducible k-points): 66 s on 32 vCPUs (AMD EPYC).", "Together these used 4.9 vCPU-hours."]}}